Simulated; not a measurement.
{"series": "Capture at the (-2/-3) level of a vacancy on a group-IV site, in several hosts", "what_changes": "the host", "about": "These values are gathered from the members' own records, and the series may have further members that aren't given here. A pair of members is compared in the methods that have both. The methods disagree on it if two put it in opposite orders, each by more than any stated margin, and it's otherwise too close to tell if one is within that margin. Signs are counted likewise. A percentage is null where the mean size is within the margin. Agreement between methods doesn't show that they're right.", "quantities": [{"quantity": "the level above the valence band, in eV", "methods_and_checks": ["DFT, in supercells of 120 to 224 sites, with the screened hybrid HSE06, r²SCAN with 1/ε∞ of exact exchange (DD-r²SCAN), the middle-range hybrid HISS and plain r²SCAN. Each has its own band edges and its own curves, along the line between the two charges' minima. A small v is a vacancy. HSE06's levels passed their lab check, missing 55 measured ones, mostly in Si, Ge and GaN, by 0.13 eV on average (10% of the gap), while HISS's and r²SCAN's failed it. HSE06's differences within a host missed by 0.14 eV, nearly their own mean size, its only three in oxides were about 0.4 eV too shallow, and no gate oxide or silicon nitride was checked."], "members": [{"member": "v_Ge in germanium", "note": "Its own record has further notes. It's outside the gap in r²SCAN.", "HSE06": 0.59, "DD-r²SCAN": 0.58, "HISS": 0.79, "r²SCAN": 0.48}, {"member": "v_Si in SiGe, ordered as zinc blende (the real alloy is random)", "note": "Its own record has further notes. It's outside the gap in HISS and r²SCAN.", "HSE06": 1.06, "DD-r²SCAN": 1.08, "HISS": 1.37, "r²SCAN": 0.89}, {"member": "v_Si in 4H-SiC", "note": "It lies on the quasi-cubic site of Si. Its own record has further notes.", "HSE06": 2.68, "DD-r²SCAN": 2.87, "HISS": 3.06, "r²SCAN": 2.34}], "agreement": {"margin": 0.03, "all methods": {"on_each_member's_sign": {"agree": 3, "disagree": 0}, "on_each_pair's_order": {"agree": 3, "disagree": 0}}, "DD-r²SCAN against HSE06": {"on_each_member's_sign": {"agree": 3, "disagree": 0}, "on_each_pair's_order": {"agree": 3, "disagree": 0}, "mean_difference": 0.0667, "mean_absolute_difference_as_percent_of_the_mean_size": 5.1, "mean_absolute_difference_in_changes_between_members_as_percent_of_their_mean_size": 9.6}, "HISS against HSE06": {"on_each_member's_sign": {"agree": 3, "disagree": 0}, "on_each_pair's_order": {"agree": 3, "disagree": 0}, "mean_difference": 0.297, "mean_absolute_difference_as_percent_of_the_mean_size": 20.6, "mean_absolute_difference_in_changes_between_members_as_percent_of_their_mean_size": 8.6}, "r²SCAN against HSE06": {"on_each_member's_sign": {"agree": 3, "disagree": 0}, "on_each_pair's_order": {"agree": 3, "disagree": 0}, "mean_difference": -0.207, "mean_absolute_difference_as_percent_of_the_mean_size": 14.3, "mean_absolute_difference_in_changes_between_members_as_percent_of_their_mean_size": 11.0}}}, {"quantity": "the mean of the two charges' relaxation energies, in eV", "methods_and_checks": ["DFT, in supercells of 120 to 224 sites, with the screened hybrid HSE06, r²SCAN with 1/ε∞ of exact exchange (DD-r²SCAN), the middle-range hybrid HISS and plain r²SCAN. Each has its own band edges and its own curves, along the line between the two charges' minima. A small v is a vacancy. These missed their lab check: 20 in HSE06, mostly in GaN, were too large by 0.17 eV on average (53% of their mean), as an offset and not a factor, though changes within a host were good to 28%."], "members": [{"member": "v_Ge in germanium", "note": "Its own record has further notes."}, {"member": "v_Si in SiGe, ordered as zinc blende (the real alloy is random)", "note": "Its own record has further notes.", "HSE06": 0.13, "DD-r²SCAN": 0.13, "HISS": 0.18, "r²SCAN": 0.07}, {"member": "v_Si in 4H-SiC", "note": "It lies on the quasi-cubic site of Si. Its own record has further notes.", "HSE06": 0.33, "DD-r²SCAN": 0.37, "HISS": 0.43, "r²SCAN": 0.28}]}, {"quantity": "the classical barrier to capturing an electron, in eV, where the level is in the gap and the curves give one under 2.5", "methods_and_checks": ["DFT, in supercells of 120 to 224 sites, with the screened hybrid HSE06, r²SCAN with 1/ε∞ of exact exchange (DD-r²SCAN), the middle-range hybrid HISS and plain r²SCAN. Each has its own band edges and its own curves, along the line between the two charges' minima. A small v is a vacancy. These missed their lab check: half of 16 in HSE06 were 0.12 to 2.3 eV where the measured activation energy is under 0.09, so a high one doesn't show that the real capture is slow."], "members": [{"member": "v_Ge in germanium", "note": "Its own record has further notes. HSE06's, DD-r²SCAN's and HISS's rest on an extended curve.", "HSE06": 0.03, "DD-r²SCAN": 0.01}, {"member": "v_Si in SiGe, ordered as zinc blende (the real alloy is random)", "note": "Its own record has further notes.", "HSE06": 0.02, "DD-r²SCAN": 0.02}, {"member": "v_Si in 4H-SiC", "note": "It lies on the quasi-cubic site of Si. Its own record has further notes. HSE06's, DD-r²SCAN's and HISS's rest on an extended curve.", "HSE06": 0.01, "HISS": 0.02, "r²SCAN": 0.0}]}]}